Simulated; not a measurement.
{"formula": "CaBi2MnO6", "space_group": "R3", "property": "magnetocrystalline anisotropy and orbital moments", "method": {"name": "r²SCAN with spin–orbit coupling, in the projected form, by second variation", "program": "dft", "known_error": "On insulators with first-row d³ or high-spin d⁵ ions in our tests, it missed the measured anisotropy by up to 0.35 meV per magnetic atom. On eight of those in the DFT code, second variation missed by up to 0.13 meV, which was half of that crystal's measured value, and gave the wrong sign for one with a tiny anisotropy. r²SCAN has no unique form for spins that can tilt. On 60 random magnets with small cells, in the DFT code but with older PAW data and coarser k-meshes, the spin–orbit part in its multicollinear form, which we trust less, differed from the projected form's by a median of 21%, and had the other sign for 6. In the projected form, second variation came within 10% of self-consistent runs for 56 of the 58 of those that had both."}, "notes": ["Spin–orbit coupling is added to the collinear state by second variation. In r²SCAN the spin moments within atomic spheres are Mn ±2.51 μB. This calculation leaves out the U, so its moments and gap differ from the ground state's. Without spin–orbit coupling, and on a rough k-mesh, the gap is about 2.1 eV.", "With so heavy an element, second variation can be a third off a self-consistent result.", "The anisotropy is for 0 K, and includes the dipolar energy. We haven't tested the orbital moments against measurements.", "The remaining notes are on the crystal's structure and ground state.", "In our tests on oxides, the gap in r²SCAN with a U missed measured ones by 0.5 eV on average, and was about as often too wide as too narrow.", "With spin–orbit coupling a gap in r²SCAN+U is usually too narrow, so it needn't be nearer the real one than the gap without.", "r²SCAN+U can choose the wrong magnetic order, or give one to a crystal that really has none."], "structure": {"cell": {"a": 5.716, "c": 14.227}, "sites": [["Ca", "3a", 0, 0, 0], ["Bi", "3a", 0, 0, 0.2208], ["Bi", "3a", 0, 0, 0.7238], ["Mn", "3a", 0, 0, 0.5131], ["O", "9b", 0.0482, 0.77, 0.5992], ["O", "9b", 0.0914, 0.3421, 0.1113]], "relaxed_in": "r²SCAN+U (U = 1.7 eV on Mn)", "starting_structure": "a calculated one from the Alexandria database"}, "values": {"anisotropy_constant_MJ_per_m3": 0.094, "anisotropy_energy_meV_per_magnetic_atom": 0.078, "easy_axis": "[−0.50 1 0.08]", "hard_axis": "[1 0.64 0.39]", "direction_is_clear_of_the_known_error": false, "orbital_moments_μB": {"spins along [−0.50 1 0.08]": {"Mn": -0.022}, "spins along [1 0.94 −0.34]": {"Mn": -0.021}}}, "ground_state": {"method": "r²SCAN+U", "program": "dft", "energy_above_hull_meV_per_atom": 68, "magnetic_order": "antiferromagnetic"}, "notes_on_the_results": {"notes": ["In the calculated order, spins are opposed in 2/3 of the Mn–Mn pairs at 5.72 Å and in 2/3 at 5.78 Å. The real crystal's pattern can be another.", "The easiest direction comes out as [−0.50 1 0.08]. Spins along [1 0.94 −0.34] cost 0.078 meV per magnetic atom more, and along [1 0.64 0.39], the hardest, 0.246. The barrier between the first two is K = 0.094 MJ/m³. In our tests on insulators semilocal functionals have missed by as much as this K, so which direction is easiest is in some doubt. The order has less symmetry than the crystal, and this is for the domain whose spins are reversed by the shortest step along [110] and kept by that along b.", "In meV per magnetic atom, the energy along [1 0.94 −0.34] less that along [−0.50 1 0.08] is made of +0.070 from spin–orbit coupling in second variation and +0.008 from the dipolar fields between the atoms (without a sample's shape). Half the change in each element's spin–orbit energy is Ca −0.001, Bi +0.069, Mn +0.016, O +0.000. That splits what two elements cause together equally between them, and would add up to the first part if second order were exact.", "Orbital moments are means over a site's atoms, projected on orthogonalised (Löwdin) atomic orbitals, in second variation, and positive where parallel to the atom's spin.", "The dipolar part is summed over the spin density of the run without spin–orbit coupling. It leaves out each atom's field on itself, taking an atom to be all the points that lie nearest to it.", "In its projected form, r²SCAN sees the spin density only along the direction that is being tested, so a tilt of the spins away from that direction has no exchange field.", "The finest k-mesh has 256 points, with a smearing of 0.05 eV. The directions are compared by their free energies at that smearing. The PAW data and the cutoff, of 594 eV, are the defaults of the DFT code."]}, "run_times": {"this_property": ["r²SCAN single point (20 atoms, 32 k-points, spin-polarised): 34 s on 4 vCPUs (Intel Xeon).", "NumPy and SciPy, dipolar sum over the spin density: 15 s on 4 vCPUs (Intel Xeon).", "r²SCAN single point with force-theorem magnetic anisotropy, continued from the converged state, 2 runs (20 atoms, 32 k-points, spin-polarised): 2.2 min and 6.7 min (256-point k-mesh for the non-self-consistent bands) on 4 vCPUs (Intel Xeon).", "Together these used 39 vCPU-minutes."]}}